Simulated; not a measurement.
{"material": "amorphous LaAlO₃", "defect": "interstitial Cu", "method": "These results are calculated by density functional theory, in the hybrid HSE06 unless a key names another functional. The film is modelled by 6 periodic cells, with no surface, which were chosen from 8 for a low energy and a wide gap. First the learned potential PET-MAD-S 1.6 quenched them from the melt at about 60 K/ps, with springs to keep hot anions from pairing. r²SCAN then aged each by keeping whichever of over 100 local disturbances lowered it, and r²SCAN+rVV10 relaxed it to zero stress. Plain r²SCAN then relaxed its atoms once more. Each site is a random hollow of a cell. The film only relaxes about the defect, and isn't melted or annealed with it, so an impurity that was there during growth may be bonded otherwise. The search can move the defect by a bond or more, and to another place at each charge. Our plane-wave PAW DFT code relaxed each charge at fixed volume and spin, first in r²SCAN (500 eV) from distorted starts and from the neighbouring charges' structures, and then in HSE06 (450 eV) from the best of those, and at some sites also from the bond that two holes make in the cell with nothing added, at the k-point (¼, ¼, ¼), with Γ too for the band edges. Spin–orbit coupling and zero-point motion are left out. Charged cells have Kumagai and Oba's correction, and vertical levels that of Gake et al., both in our own code, with the film's dielectric constants from perturbation theory in r²SCAN, at Γ in one to three of its cells. A carrier that is trapped away from the defect gets a point charge of its own, even in a neutral cell. Where such a neutral has one pair and no spin, the defect's point charge is shifted by the dipole of the ions' moves. With a distant carrier the correction is rough, and can be off by more than the error stated below.", "known_error": "In our tests, mostly on vacancies, H and main-group guests in oxides and nitrides, a site's thermodynamic level in HSE06 moved by 0.05 eV in VASP at the same structures (root mean square), by 0.2 in a cell four times as large, and by 0.2 with 60% more starts, which moved a mean of six sites by 0.1. Most hardly moved, and a few by 1 eV or more. Those starts moved HSE06's vertical levels by 0.4 eV, and formation energies in both HSE06 and r²SCAN by 0.2, apart from two sites in Si₃N₄. Where we compared them, HSE06's gaps of such cells lay from about 1.5 eV under measured ones (SiO₂ and AlN) to about 1 over (Nb₂O₅), so whether a level near an edge is in a real film's gap isn't settled.", "check_against_measurements": "In HSE06, eleven vertical levels in amorphous oxides were 0.9 eV from measured absorption, photoemission and detrapping energies (root mean square), which misses our bar of 0.6, though an absorption also has the attraction that these leave out. The error in a change was 1.2 eV, against 2.1 for predicting none. HSE06's thermodynamic levels in two silicate glasses failed against redox potentials in melts: under 80% of pairs were in order, and changes were worse than predicting none. A melt compensates each charge and these cells don't, and the errors follow the defect's charge, by about 1 eV for each unit.", "definitions": "A level is the Fermi level at which two relaxed charges are equal in energy, whatever barrier lies between them. A vertical level keeps the atoms of its first charge, and has no attraction between electron and hole. Each method's edges are its own highest filled and lowest empty levels of the same cell with nothing added. They can be tail states, and they and the film's own traps can lie on the miscoordinated atoms that a fast quench leaves. U is the level at which a charge gains an electron less that at which it loses one. It is given only at sites where every carrier is on or beside the defect, and the spin on the Cu changes in both steps with no bond between anions made or broken, so its mean needn't be the difference of the mean levels. A carrier counts as spread if under about half of it lies in a sphere of 15 atoms' volume. So small a cell can't hold a shallow, hydrogen-like state. A state with no unpaired electron is spin-restricted. Some vertical levels' final states were also tried with two unpaired electrons, of parallel or opposed spins, and the lowest that is on or beside the defect counts. Each method has its own state of each charge, which is the lowest that it found before any correction, except that one with a spread carrier has to be 0.7 eV lower to count, and one with a carrier trapped elsewhere 0.5 eV. Charges that weren't tried can be lower, as the film itself can trap further carriers. A bond is any contact within 0.45 Å of the covalent radii's sum that no third atom bridges at over 80°. But two cations, or two anions, that have two N or O neighbours in common count as bonded only if they share a filled orbital near the gap. Formation energies have the Fermi level at the method's own valence edge, and exchange atoms with fcc Cu. They leave out what the glass itself gained, where undoing the defect shows a gain. If the Cu held all the change, its formal valence would be the charge.", "charges_tried": ["+3", "+2", "+1", "0", "−1"], "sites": 6, "levels": [{"charges": "+3/+2", "above_valence_edge_in_hse06_ev": {"mean": 0.62, "standard_deviation": 0.37, "sites": 6}, "below_conduction_edge_in_hse06_ev": {"mean": 4.64, "standard_deviation": 0.39, "sites": 6}, "above_valence_edge_by_site_in_hse06_ev": [0.28, 0.48, 0.86, 0.42, 0.44, 1.26], "above_valence_edge_where_all_carriers_are_on_or_beside_the_defect_in_hse06_ev": {"mean": 0.41, "standard_deviation": 0.09, "sites": 4}, "above_valence_edge_in_r2scan_ev": {"mean": 0.04, "standard_deviation": 0.29, "sites": 6}, "notes_on_hse06": ["At 2 of the 6 sites a carrier lies mainly on the film's atoms beyond the defect's first neighbours at charge +3, in a trap that the film has anyway or that the defect made."]}, {"charges": "+2/+1", "above_valence_edge_in_hse06_ev": {"mean": 1.67, "standard_deviation": 0.48, "sites": 6}, "below_conduction_edge_in_hse06_ev": {"mean": 3.59, "standard_deviation": 0.46, "sites": 6}, "above_valence_edge_by_site_in_hse06_ev": [1.62, 1.77, 1.71, 2.02, 2.14, 0.78], "above_valence_edge_in_r2scan_ev": {"mean": 0.89, "standard_deviation": 0.45, "sites": 6}}, {"charges": "+1/0", "above_valence_edge_in_hse06_ev": {"mean": 4.29, "standard_deviation": 0.14, "sites": 6}, "below_conduction_edge_in_hse06_ev": {"mean": 0.98, "standard_deviation": 0.1, "sites": 6}, "above_valence_edge_by_site_in_hse06_ev": [4.27, 4.39, 4.27, 4.48, 4.06, 4.27], "above_valence_edge_in_r2scan_ev": {"mean": 3.48, "standard_deviation": 0.06, "sites": 6}}, {"charges": "0/−1", "above_valence_edge_in_hse06_ev": {"mean": 3.79, "standard_deviation": 0.23, "sites": 6}, "below_conduction_edge_in_hse06_ev": {"mean": 1.48, "standard_deviation": 0.26, "sites": 6}, "above_valence_edge_by_site_in_hse06_ev": [4.14, 3.42, 3.9, 3.73, 3.8, 3.74], "above_valence_edge_in_r2scan_ev": {"mean": 2.93, "standard_deviation": 0.18, "sites": 6}}, {"charges": "+3/+1", "above_valence_edge_in_hse06_ev": {"mean": 1.15, "standard_deviation": 0.14, "sites": 6}, "below_conduction_edge_in_hse06_ev": {"mean": 4.12, "standard_deviation": 0.13, "sites": 6}, "above_valence_edge_by_site_in_hse06_ev": [0.95, 1.13, 1.28, 1.22, 1.29, 1.02], "above_valence_edge_where_all_carriers_are_on_or_beside_the_defect_in_hse06_ev": {"mean": 1.15, "standard_deviation": 0.15, "sites": 4}, "above_valence_edge_in_r2scan_ev": {"mean": 0.47, "standard_deviation": 0.2, "sites": 6}, "notes_on_hse06": ["At 2 of the 6 sites a carrier lies mainly on the film's atoms beyond the defect's first neighbours at charge +3, in a trap that the film has anyway or that the defect made."]}, {"charges": "+1/−1", "above_valence_edge_in_hse06_ev": {"mean": 4.04, "standard_deviation": 0.11, "sites": 6}, "below_conduction_edge_in_hse06_ev": {"mean": 1.23, "standard_deviation": 0.12, "sites": 6}, "above_valence_edge_by_site_in_hse06_ev": [4.2, 3.91, 4.09, 4.11, 3.93, 4.0], "above_valence_edge_in_r2scan_ev": {"mean": 3.2, "standard_deviation": 0.07, "sites": 6}}], "vertical_levels": [{"from_charge": "+3", "to_charge": "+2", "above_valence_edge_in_hse06_ev": {"mean": 1.74, "standard_deviation": 0.08, "sites": 4}, "below_conduction_edge_in_hse06_ev": {"mean": 3.53, "standard_deviation": 0.1, "sites": 4}, "above_valence_edge_by_site_in_hse06_ev": [1.63, 1.79, null, 1.76, 1.8, null], "notes_on_hse06": ["At 2 of the 6 sites there is no value, as a carrier lay away from the defect, the orbital nearest the gap wasn't the defect's, the changed state wasn't found on it, or a calculation failed. Any mean leaves such sites out."]}, {"from_charge": "+2", "to_charge": "+3", "above_valence_edge_in_hse06_ev": {"mean": -0.7, "standard_deviation": 0.05, "sites": 2}, "below_conduction_edge_in_hse06_ev": {"mean": 6.04, "standard_deviation": 0.11, "sites": 2}, "above_valence_edge_by_site_in_hse06_ev": [null, -0.67, null, -0.74, null, null], "notes_on_hse06": ["At 4 of the 6 sites there is no value, as a carrier lay away from the defect, the orbital nearest the gap wasn't the defect's, the changed state wasn't found on it, or a calculation failed. Any mean leaves such sites out.", "At 2 of the 6 sites it lies within the valence band."]}, {"from_charge": "+2", "to_charge": "+1", "above_valence_edge_in_hse06_ev": {"mean": 3.49, "standard_deviation": 0.46, "sites": 6}, "below_conduction_edge_in_hse06_ev": {"mean": 1.78, "standard_deviation": 0.43, "sites": 6}, "above_valence_edge_by_site_in_hse06_ev": [3.26, 4.07, 3.26, 3.91, 3.6, 2.84]}, {"from_charge": "+1", "to_charge": "+2", "above_valence_edge_in_hse06_ev": {"mean": 0.08, "standard_deviation": 0.15, "sites": 5}, "below_conduction_edge_in_hse06_ev": {"mean": 5.2, "standard_deviation": 0.13, "sites": 5}, "above_valence_edge_by_site_in_hse06_ev": [-0.08, 0.31, 0.05, 0.12, -0.02, null], "notes_on_hse06": ["At 2 of the 6 sites it lies within the valence band.", "At 1 of the 6 sites there is no value, as a carrier lay away from the defect, the orbital nearest the gap wasn't the defect's, the changed state wasn't found on it, or a calculation failed. Any mean leaves such sites out."]}, {"from_charge": "0", "to_charge": "+1", "above_valence_edge_in_hse06_ev": {"mean": 2.38, "standard_deviation": 0.29, "sites": 5}, "below_conduction_edge_in_hse06_ev": {"mean": 2.89, "standard_deviation": 0.3, "sites": 5}, "above_valence_edge_by_site_in_hse06_ev": [null, 2.57, 2.75, 2.07, 2.41, 2.11], "notes_on_hse06": ["At 1 of the 6 sites there is no value, as a carrier lay away from the defect, the orbital nearest the gap wasn't the defect's, the changed state wasn't found on it, or a calculation failed. Any mean leaves such sites out."]}, {"from_charge": "0", "to_charge": "−1", "above_valence_edge_in_hse06_ev": {"mean": 5.03, "standard_deviation": 0.2, "sites": 5}, "below_conduction_edge_in_hse06_ev": {"mean": 0.25, "standard_deviation": 0.2, "sites": 5}, "above_valence_edge_by_site_in_hse06_ev": [null, 5.17, 5.26, 4.85, 5.06, 4.81], "notes_on_hse06": ["At 1 of the 6 sites there is no value, as a carrier lay away from the defect, the orbital nearest the gap wasn't the defect's, the changed state wasn't found on it, or a calculation failed. Any mean leaves such sites out."]}, {"from_charge": "−1", "to_charge": "0", "above_valence_edge_in_hse06_ev": {"mean": 2.04, "standard_deviation": 0.6, "sites": 6}, "below_conduction_edge_in_hse06_ev": {"mean": 3.23, "standard_deviation": 0.56, "sites": 6}, "above_valence_edge_by_site_in_hse06_ev": [1.0, 1.77, 2.46, 2.69, 2.04, 2.27]}], "u_by_charge_in_hse06_ev": {"+2": {"mean": 1.48, "standard_deviation": 0.2, "sites": 4}, "+1": {"mean": 2.61, "standard_deviation": 0.51, "sites": 6}, "0": {"mean": -0.5, "standard_deviation": 0.31, "sites": 6}}, "states_in_hse06": [{"charge": "+3", "sites_by_where_its_carriers_lie": {"on or beside the defect": 4, "some trapped elsewhere in the film": 2}, "sites_where_it_is_the_lowest_of_the_charges_tried_somewhere_in_the_gap": 6, "sites_by_unpaired_electrons": {"0": 5, "2": 1}, "sites_by_element_with_most_spin": {"Cu": 1}, "sites_with_a_new_bond_between_anions": {"O–O": 1}, "the_guests_spin_and_bonds_are_of": "the 4 of these sites with no carrier elsewhere", "bonds_of_the_added_Cu": {"O": {"mean_number": 4.2, "mean_length_angstrom": 1.89}}, "formation_energy_in_r2scan_ev": {"mean": -1.75, "standard_deviation": 0.46, "sites": 6}}, {"charge": "+2", "sites_by_where_its_carriers_lie": {"on or beside the defect": 6}, "sites_where_it_is_the_lowest_of_the_charges_tried_somewhere_in_the_gap": 5, "sites_by_unpaired_electrons": {"1": 6}, "sites_by_element_with_most_spin": {"Cu": 6}, "spin_on_the_added_Cu_where_the_state_has_unpaired_electrons": {"mean": 0.68, "standard_deviation": 0.02, "sites": 6}, "bonds_of_the_added_Cu": {"O": {"mean_number": 3.8, "mean_length_angstrom": 1.96}}, "formation_energy_in_r2scan_ev": {"mean": -1.71, "standard_deviation": 0.4, "sites": 6}}, {"charge": "+1", "sites_by_where_its_carriers_lie": {"on or beside the defect": 6}, "sites_where_it_is_the_lowest_of_the_charges_tried_somewhere_in_the_gap": 6, "sites_by_unpaired_electrons": {"0": 6}, "bonds_of_the_added_Cu": {"O": {"mean_number": 2.8, "mean_length_angstrom": 2.01}, "La": {"mean_number": 0.3, "mean_length_angstrom": 3.34}}, "formation_energy_in_r2scan_ev": {"mean": -0.82, "standard_deviation": 0.18, "sites": 6}}, {"charge": "0", "sites_by_where_its_carriers_lie": {"on or beside the defect": 6}, "sites_where_it_is_the_lowest_of_the_charges_tried_somewhere_in_the_gap": 0, "sites_by_unpaired_electrons": {"1": 6}, "sites_by_element_with_most_spin": {"Cu": 5, "La": 1}, "spin_on_the_added_Cu_where_the_state_has_unpaired_electrons": {"mean": 0.41, "standard_deviation": 0.13, "sites": 6}, "bonds_of_the_added_Cu": {"O": {"mean_number": 2.2, "mean_length_angstrom": 2.05}, "La": {"mean_number": 1.2, "mean_length_angstrom": 3.14}, "Al": {"mean_number": 0.2, "mean_length_angstrom": 2.88}}, "formation_energy_in_r2scan_ev": {"mean": 2.66, "standard_deviation": 0.16, "sites": 6}}, {"charge": "−1", "sites_by_where_its_carriers_lie": {"on or beside the defect": 6}, "sites_where_it_is_the_lowest_of_the_charges_tried_somewhere_in_the_gap": 6, "sites_by_unpaired_electrons": {"0": 6}, "bonds_of_the_added_Cu": {"La": {"mean_number": 2.8, "mean_length_angstrom": 3.12}, "O": {"mean_number": 1.3, "mean_length_angstrom": 2.17}, "Al": {"mean_number": 0.7, "mean_length_angstrom": 2.37}}, "formation_energy_in_r2scan_ev": {"mean": 5.59, "standard_deviation": 0.27, "sites": 6}}], "film": {"cells": 6, "atoms_in_a_cell": {"Al": 21, "La": 21, "O": 63}, "atoms_of_all_its_cells_by_number_of_bonds_in_r2scan": {"Al": {"4": 109, "5": 17}, "La": {"5": 3, "6": 33, "7": 62, "8": 23, "9": 5}, "O": {"3": 127, "4": 239, "5": 12}}, "density_in_r2scan_rvv10_g_per_cm3": 4.96, "static_dielectric_constant_in_r2scan": 16.1, "electronic_dielectric_constant_in_r2scan": 3.51, "gap_in_hse06_ev": 5.27, "gap_in_r2scan_ev": 4.18, "cells_found_to_trap_one_hole_stably_with_nothing_added_in_hse06": "6 of 6", "level_of_that_hole_above_valence_edge_in_hse06_ev": {"mean": 0.91, "standard_deviation": 0.12, "sites": 6}, "cells_found_to_trap_one_electron_stably_with_nothing_added_in_hse06": "6 of 6", "level_of_that_electron_above_valence_edge_in_hse06_ev": {"mean": 4.81, "standard_deviation": 0.15, "sites": 6}}, "run_times": ["a batch of r²SCAN relaxations in our DFT code, 191 runs (105 to 106 atoms): 17 to 1,713 s each on 16 vCPUs (AMD EPYC, Intel Xeon).", "a batch of r²SCAN single points in our DFT code, 6 runs (105 atoms): 11 to 14 s each on 16 vCPUs (AMD EPYC).", "a batch of HSE06 relaxations in our DFT code, 52 runs (105 to 106 atoms): 77 to 1,929 s each on 16 vCPUs (AMD EPYC, Intel Xeon).", "a batch of HSE06 single points in our DFT code, 12 runs (105 to 106 atoms): 31 to 1,547 s each on 16 vCPUs (AMD EPYC).", "a further HSE06 single point in our DFT code, 4 runs (106 atoms): 669 to 1,675 s each on 8 vCPUs (Intel Xeon).", "a further HSE06 relaxation in our DFT code, 2 runs (106 atoms): 134 to 459 s each on 16 vCPUs (Intel Xeon).", "a further r²SCAN relaxation in our DFT code, 2 runs (106 atoms): 51 to 146 s each on 16 vCPUs (Intel Xeon)."]}